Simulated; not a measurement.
{"formula": "Mg14HfAl", "space_group": "Amm2", "property": "electric field gradients and quadrupole couplings", "method": {"name": "r²SCAN", "program": "dft", "known_error": "In our tests on 74 crystals, 83 quadrupole couplings of various elements lay typically 10% from the measured ones, and within 25% four times in five, though small ones can be far off."}, "notes": ["The gradients are for atoms at rest. Vzz is the tensor's principal value of largest size. A coupling is the size of eQVzz/h, for the isotope's tabulated quadrupole moment Q (Stone, IAEA, INDC(NDS)-0833, 2021). A site's number counts its element's sites in the structure's order.", "Spin–orbit coupling is left out, which can move the gradients at and beside Hf. In our tests it moved some heavy elements' by next to nothing, and Bi's in Bi₂Se₃ by over half."], "caution": "Some of these results are doubtful; see the notes after them.", "values": {"sites": {"Mg1": {"Vzz_1e21_V_per_m2": 0.34, "asymmetry": 0.38, "isotope": "25Mg", "quadrupole_coupling_size_MHz": 1.65, "highest_NQR_line_MHz": 0.482}, "Mg2": {"Vzz_1e21_V_per_m2": 0.47, "asymmetry": 0.01, "isotope": "25Mg", "quadrupole_coupling_size_MHz": 2.25, "highest_NQR_line_MHz": 0.675}, "Mg3": {"Vzz_1e21_V_per_m2": -0.69, "asymmetry": 0.23, "isotope": "25Mg", "quadrupole_coupling_size_MHz": 3.3, "highest_NQR_line_MHz": 0.981}, "Mg4": {"Vzz_1e21_V_per_m2": 0.07, "asymmetry": 0.01, "isotope": "25Mg", "quadrupole_coupling_size_MHz": 0.345, "highest_NQR_line_MHz": 0.104}, "Mg5": {"Vzz_1e21_V_per_m2": 0.26, "asymmetry": 0.28, "isotope": "25Mg", "quadrupole_coupling_size_MHz": 1.24, "highest_NQR_line_MHz": 0.365}, "Mg6": {"Vzz_1e21_V_per_m2": -1.62, "asymmetry": 0.13, "isotope": "25Mg", "quadrupole_coupling_size_MHz": 7.82, "highest_NQR_line_MHz": 2.34}, "Mg7": {"Vzz_1e21_V_per_m2": -0.7, "asymmetry": 0.21, "isotope": "25Mg", "quadrupole_coupling_size_MHz": 3.35, "highest_NQR_line_MHz": 0.996}, "Hf": {"Vzz_1e21_V_per_m2": 4.65, "asymmetry": 0.5, "isotope": "177Hf", "quadrupole_coupling_size_MHz": 379, "highest_NQR_line_MHz": 79.1}, "Al": {"Vzz_1e21_V_per_m2": -2.87, "asymmetry": 0.06, "Vzz_axis": "along b (towards a neighbouring Hf)", "isotope": "27Al", "quadrupole_coupling_size_MHz": 10.2, "highest_NQR_line_MHz": 3.05}}}, "structure": {"cell": {"a": 10.168, "b": 6.173, "c": 11.112}, "sites": [["Mg", "2a", 0, 0, 0.0005], ["Mg", "2a", 0, 0, 0.5], ["Mg", "4c", 0.2497, 0, 0.661], ["Mg", "4c", 0.2581, 0, 0.1591], ["Mg", "4d", 0, 0.2481, 0.25], ["Mg", "4e", 0.5, 0.2475, 0.7533], ["Mg", "8f", 0.2542, 0.2472, 0.4141], ["Hf", "2b", 0.5, 0, 0.5045], ["Al", "2b", 0.5, 0, 0.997]], "relaxed_in": "r²SCAN", "starting_structure": "a calculated one from the Alexandria database"}, "ground_state": {"method": "r²SCAN", "program": "dft", "energy_above_hull_meV_per_atom": 85, "magnetic_order": "none"}, "notes_on_the_results": {"notes": ["By Löwdin's projections, Al's p orbital along the axis of Vzz holds 1.20 electrons, and the two across it 1.10 each on average. These counts move charge from anions to cations, so they compare only between sites with like neighbours, and to about 0.03 electron. In our tests an imbalance of under 0.2 electron followed the gradient poorly.", "At Mg1, Mg2, Mg3, Mg4, Mg5, Mg6, Mg7 and Hf, a coarser mesh of k-points may change the gradient by up to a quarter, or by 0.04 × 10²¹ V/m² where it is small.", "The remaining notes are on the crystal's structure and ground state.", "Learned potentials relaxed some other structures of this formula and put them higher, and DFT didn't calculate them, so one may still be lower."]}, "run_times": {"this_property": ["r²SCAN single point with electric field gradients, 2 runs (16 atoms): 25 s (648 k-points) and 29 s (320 k-points) on 16 vCPUs.", "r²SCAN single point (16 atoms, 847 k-points): 85 s on 16 vCPUs (Intel Xeon).", "Together these used 37 vCPU-minutes."]}}